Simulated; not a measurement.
{"formula": "Sc3CoNi2", "space_group": "Cmmm", "property": "electric field gradients and quadrupole couplings", "method": {"name": "r²SCAN", "program": "dft", "known_error": "In our tests on 74 crystals, none a known magnet or with a U, 83 quadrupole couplings lay typically 10% from the measured ones, but small ones can be far off, and in four salts with nearly degenerate d orbitals Fe's Mössbauer splittings were mostly 1.6 to 3 times too large."}, "notes": ["The gradients are those of the magnetic state, whose order, uneven filling of the orbitals or slight distortion can give a site a gradient or an asymmetry that the structure's symmetry forbids. An NQR line leaves out the hyperfine field of that order, which would split it.", "The remaining notes are on the crystal's structure and ground state.", "r²SCAN puts the magnetic metals Cr, Fe and Co too low in energy beside many of their compounds, so one that has been made can seem unstable, most of all where that element is among its competing phases.", "r²SCAN can give a metal moments that are too large, or that the real one lacks, and can choose the wrong order."], "caution": "Some of these results are doubtful; see the notes after them.", "values": {"sites": null}, "structure": {"cell": {"a": 4.461, "b": 13.381, "c": 6.287}, "sites": [["Sc", "4k", 0, 0, 0.2501], ["Sc", "8n", 0, 0.3326, 0.2487], ["Co", "4i", 0, 0.1663, 0], ["Ni", "2b", 0.5, 0, 0], ["Ni", "2c", 0.5, 0, 0.5], ["Ni", "4j", 0, 0.1657, 0.5]], "relaxed_in": "r²SCAN", "starting_structure": "a calculated one from the Alexandria database"}, "ground_state": {"method": "r²SCAN", "program": "dft", "energy_above_hull_meV_per_atom": 2, "magnetic_order": "ferromagnetic"}, "notes_on_the_results": {"notes": ["The gradients are for atoms at rest. Vzz is the tensor's principal value of largest size, in 10²¹ V/m², and η its asymmetry. C_Q is the size of eQVzz/h, for ⁴⁵Sc, which has spin 7/2 and Q = −220 mb (Stone, IAEA, INDC(NDS)-0833, 2021). A site's number counts its element's sites in the structure's order. None is given as a value, since a gradient at Sc didn't settle.", "At Sc1, Vzz = −0.34 along b and η = 0.56, so ⁴⁵Sc has C_Q = 1.78 MHz and its highest NQR line at 0.370 MHz. A coarser mesh of k-points changes it by 24%.", "The gradient at Sc2 didn't settle, since its Vzz of about −0.26 changes by 0.08 on a coarser mesh of k-points.", "Vzz at other sites: Co +0.35, Ni1 −1.69, Ni2 −0.17, Ni3 −0.11 (with η = 0.94, so of unsure sign). Vzz at Ni2 and Ni3 is unsure, since it changes much with the k-points.", "At another element's site that isn't called unsure, a coarser mesh of k-points may change the gradient by up to a quarter, or by 0.04 × 10²¹ V/m² where it is small."]}, "run_times": {"this_property": ["r²SCAN single point with electric field gradients, 2 runs (12 atoms, spin-polarised): 49 s (480 k-points) and 91 s (960 k-points) on 16 vCPUs (AMD EPYC)."]}}